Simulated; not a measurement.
{"formula": "Cs3CeAc3S8", "space_group": "R-3m", "property": "effective masses", "method": {"name": "r²SCAN+rVV10 without spin–orbit coupling or phonons, as the bare bands' conductivity masses, averaged over each edge's carriers at 300 K", "program": "The DFT code and BoltzTraP2 26.3.1"}, "notes": ["A carrier's mass is the harmonic mean over directions.", "The distance to the next band is the least at one k-point, among the states within 0.1 eV of the edge.", "A density-of-states mass gives the effective density of states at 300 K, and can lie under the conductivity mass where a band isn't parabolic.", "Spin–orbit coupling on its heavy atoms can change the masses markedly.", "Values are capped at 50 mₑ. A heavier mass is only rough, and the interpolation's noise can make it far too light.", "Coordinates of k are in the reciprocal axes of the conventional cell.", "The remaining notes are on the crystal's structure and ground state.", "r²SCAN leaves the 4f electron of trivalent Ce at the Fermi level, which can make an insulator a metal. A partly filled 4f shell has several states in r²SCAN, and a calculation can end in one that is up to 0.1 eV per atom above the lowest.", "The gap in r²SCAN+rVV10 is typically 20 to 30% too narrow, by our tests.", "With spin–orbit coupling a gap in r²SCAN+rVV10 is usually too narrow, so it needn't be nearer the real one than the gap without."], "caution": "Some of these results are doubtful; see the notes after them.", "values": {"electron_mass_mₑ": "over 50", "electron_masses_by_direction_mₑ": {"in the ab plane": "over 50", "along c": "over 50"}, "electron_density_of_states_mass_mₑ": 27, "effective_density_of_conduction_states_at_300_K_per_cm3": 3.5e+21, "conduction_bottom_at": "zone-boundary point k = (0, 0, 1.5)", "distance_to_the_next_conduction_band_eV": 0.15, "hole_mass_mₑ": 1.7, "hole_masses_by_direction_mₑ": {"in the ab plane": 1.5, "along c": 2.2}, "hole_density_of_states_mass_mₑ": 4.8, "effective_density_of_valence_states_at_300_K_per_cm3": 2.7e+20, "valence_top_at": "zone-boundary point k = (0, 0.5, 1)", "distance_to_the_next_valence_band_eV": 0.01}, "structure": {"cell": {"a": 8.734, "c": 24.371}, "sites": [["Cs", "9d", 0.5, 0, 0.5], ["Ce", "3a", 0, 0, 0], ["Ac", "9e", 0.5, 0, 0], ["S", "6c", 0, 0, 0.2685], ["S", "18h", 0.1546, 0.8454, 0.0604]], "relaxed_in": "r²SCAN+rVV10", "starting_structure": "a calculated one from the Alexandria database"}, "ground_state": {"method": "r²SCAN+rVV10", "program": "dft", "energy_above_hull_meV_per_atom": 42, "magnetic_order": "none"}, "notes_on_the_results": {"notes": ["The conduction band comes within 0.02 eV of its bottom at the zone-boundary point k = (0, 0.5, 1) too.", "Electrons, whose edge lies at the zone-boundary point k = (0, 0, 1.5): 4800 mₑ in the ab plane and 2800 along c, with a harmonic mean of 3900. Their band comes within 0.02 eV of that edge at the zone-boundary point k = (0, 0.5, 1), where the gap counts as direct. Their density-of-states mass, with all bands and valleys, is 26.7 mₑ. At the edge's own wavevector, the next band lies 0.18 eV higher. Among the states within 0.1 eV of the edge, that vertical distance falls to about 0.15 eV.", "HSE06 puts a band edge in another valley, so the masses may differ from these.", "The conduction band may be cerium's 4f, which r²SCAN misplaces.", "The remaining notes are on the crystal's structure and ground state.", "Its Ce comes out tetravalent, with no moment, which is doubtful in a compound without N, O, F or Cl: in our tests Ce was trivalent in all 30 such compounds that had a gap and a measured structure, though most of their formulas ask for that. So the real crystal, if it exists, may have moments on Ce, and then a narrower gap or none, whatever the method's usual error."], "on_the_method": {"known_error": "We have no test on bands as narrow as its electrons', whose masses depend strongly on the functional, and whose real carriers often hop as small polarons."}}, "run_times": {"this_property": ["r²SCAN+rVV10 single point with band energies, 5 runs (15 atoms, 25 k-points): from 14 s (bands at 17 k-points) to 87 s (bands at 320 k-points) on 16 vCPUs, summing to 3.9 min.", "r²SCAN+rVV10 single point with band energies (15 atoms, 25 k-points, bands at 1 k-point): 85 s on 4 vCPUs (Intel Xeon).", "BoltzTraP2, band interpolation and Boltzmann transport (15 atoms, 16 bands, 350 irreducible k-points): 4 s on 4 vCPUs (AMD EPYC).", "Together these used 69 vCPU-minutes."]}}